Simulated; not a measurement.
{"formula": "SnB2O3F2", "space_group": "P31m", "property": "point defect", "of": {"defect": "Sn vacancy"}, "method": {"name": "HSE06 supercell at one k-point, with the atoms held where r²SCAN+rVV10 left them after a search in PBEsol, and corrected for its size", "program": "VASP 6.6.1, with our DFT code for the band gap and the permittivities, and pydefect 0.10.1 for the correction", "known_error": "This sort of defect wasn't checked systematically, but donors' levels deeper than 0.1 eV were 0.3 eV from measured ones on average, and anion vacancies' 0.5 eV; it binds localised holes less deeply than our study in r²SCAN, by up to 2 eV in the widest gaps."}, "notes": ["Charges from +4 to −2 were calculated, in a supercell of 96 atoms whose images lie 10.1 Å apart. There, at one mean-value k-point, away from Γ, VASP relaxed 25 defect structures with PBEsol, and then, with r²SCAN+rVV10, the best at each charge that the defect held. A relaxation stops, often at its first step in the second functional, once it is predicted to gain under 4 meV more in the first or 8 meV in the second, and that gain is counted. One that runs out of steps may have up to 50 meV left. The size correction (after Kumagai and Oba) uses a static permittivity of 8.9 to 12.7 by axis.", "The remaining notes are on the crystal's structure and ground state.", "The gap in r²SCAN+rVV10 is typically 20 to 30% too narrow, by our tests."], "caution": "Some of these results are doubtful; see the notes after them.", "structure": {"cell": {"a": 4.497, "c": 4.67}, "sites": [["Sn", "1a", 0, 0, 0], ["B", "2b", "1/3", "2/3", 0.4104], ["O", "3c", 0.3924, 0, 0.3059], ["F", "2b", "1/3", "2/3", 0.7148]], "relaxed_in": "r²SCAN+rVV10", "starting_structure": "a calculated one from the Open Quantum Materials Database"}, "values": {"host_band_gap_eV": 5.8, "stable_charges": null, "transition_levels": [{"charges": "0/-1", "above_valence_band_eV": null, "below_conduction_band_eV": null}, {"charges": "-1/-2", "above_valence_band_eV": null, "below_conduction_band_eV": null}]}, "ground_state": {"method": "r²SCAN+rVV10", "program": "our DFT code", "energy_above_hull_meV_per_atom": 0, "magnetic_order": "none"}, "notes_on_the_results": {"notes": ["VASP then ran HSE06 on two of the defect's structures and on the perfect cell, with the atoms held. Those are the states that were stable in r²SCAN or might become so, and the hybrid hasn't tested any other charge. The valence-band top is the perfect cell's highest level, moved by r²SCAN's step from its k-point to the true top, and the gap of 5.8 eV is HSE06's by our DFT code. These values leave out spin–orbit coupling, which narrows the ground state's gap by 0.05 eV.", "As the Fermi level rises through the gap, the defect's charge seems to go from 0 to −1, then −2. (0/−1) isn't settled: at a charge of 0, a further hole may well be held like the one before it, but this method can't show by how much. (−1/−2) isn't settled: at a charge of −1, the study in r²SCAN, with self-interaction taken out, traps its hole, and the hybrid binds it less than that study does, and by under 0.6 eV if at all, on a structure from that study. It isn't known whether the defect can turn positive.", "Counting from the valence-band top, the study from r²SCAN+rVV10's energies, in the same gap, has (0/−1) not settled; (−1/−2) at 1.16 eV. That study's energy at a charge of −1 isn't plain r²SCAN's, whose self-interaction tends to spread a carrier. The trapped hole's energy is taken from its orbital, as calculated in the same structure without that carrier.", "At a charge of −2, its 3 nearest O (at first 2.27 Å away) move about 0.05 Å outwards.", "With self-interaction taken out, the study in r²SCAN traps a hole 1.16 eV from the valence-band top, at a charge of −1. Methods can differ by half an eV or more on such a carrier, even on one structure.", "At a charge of 0 at least one starting structure didn't settle, or rearranged the whole cell, and is left out. At a charge of 0 or above, the vacancy's holes can bond the anions around it in many ways. So further starting structures brought those anions together, or moved one towards the empty site. The most promising new structures, if any, were also relaxed in r²SCAN+rVV10, and count where it finds them clearly lower. A still lower one isn't ruled out.", "These further numbers aren't settled. A state at a charge of −1 isn't counted, since a carrier is bound less than in r²SCAN with its self-interaction taken out. If it is counted, then by HSE06's own states, at −1 and −2, (−1/−2) lies 0.09 eV inside the valence band.", "HSE06 often makes so wide a gap too narrow, by a few tenths of an eV or, in the widest, by over 2 eV, so levels may lie further from one edge or both than is given, and one just inside the true gap may be missed."]}, "run_times": {"this_property": ["Our DFT code, r²SCAN single point (8 atoms, 5×5×5 k-mesh): 3 s on 4 vCPUs (Intel Xeon 6975P-C).", "Our DFT code, r²SCAN single point (8 atoms, 648 k-points): 11 s on 4 vCPUs (Intel Xeon).", "Our DFT code, r²SCAN single point with band energies, 3 runs (8 atoms): from 6 s (5×5×5 k-mesh, bands at 24 k-points) to 11 s (5×5×5 k-mesh, bands at 108 k-points) on 4 vCPUs (Intel Xeon), summing to 24 s.", "Our DFT code, HSE06 single point with band energies (8 atoms, 81 k-points, bands at 3 k-points): 16 s on 16 vCPUs (Intel Xeon).", "Our DFT code, r²SCAN DFPT Γ-point phonons, permittivity and Born charges with their ground state (8 atoms, 5×5×5 k-mesh, further k-points of its own for the field's response): 33 s on 4 vCPUs (Intel Xeon).", "pydefect, finite-size charge corrections, 29 runs: 2 to 5 s each on 4 vCPUs, summing to 81 s.", "Its runs, timed or not, include those on the perfect crystal, and the semilocal search for the defect's structures."]}}